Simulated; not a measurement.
{"formula": "Li3YbSb2", "space_group": "P-3m1", "property": "Bader charges", "method": {"name": "r²SCAN, with Bader's analysis of the density", "program": "our DFT code", "known_error": "In our tests on over 100 crystals, our DFT code's and VASP's mean charges of an element differed by 0.01 e in the median, and by about 0.3 e at most, in perchlorates, where our DFT code's match a calculation with all the electrons."}, "notes": ["A Bader charge is not an oxidation state: in a salt it's usually smaller, and in an alloy it also counts how the atoms share the space.", "Our own script averages the atoms' charges, and gives any maximum of the density on a bond between two like atoms of a non-metal or metalloid to those atoms.", "Electrons between the atoms, as in an electride, count as an atom's unless the density has a maximum there.", "The values leave out spin–orbit coupling.", "The remaining notes are on the crystal's structure and ground state.", "r²SCAN binds trivalent Yb too weakly, by about 0.6 eV for each Yb atom beyond its usual error, and divalent YbCl₂ by 0.4, in our tests against measurement. It also puts Yb's filled 4f levels too high, which narrows the gap of a compound of divalent Yb or closes it.", "r²SCAN can give a metal moments that are too large, or that the real one lacks, and can choose the wrong order."], "caution": "The crystal's structure or ground state is in some doubt; see the notes after the results.", "values": {"mean_charges_e": {"Li": 0.86, "Yb": 1.5, "Sb": -2.04}, "mean_basin_volumes_Å3": {"Li": 3.8, "Yb": 17.8, "Sb": 49.5}}, "structure": {"cell": {"a": 4.574, "c": 7.078}, "sites": [["Li", "1a", 0, 0, 0], ["Li", "2d", "1/3", "2/3", 0.1549], ["Yb", "1b", 0, 0, 0.5], ["Sb", "2d", "1/3", "2/3", 0.7473]], "relaxed_in": "r²SCAN", "starting_structure": "a calculated one from the Alexandria database"}, "ground_state": {"method": "r²SCAN", "program": "our DFT code", "energy_above_hull_meV_per_atom": 0, "magnetic_order": "antiferromagnetic", "kind_of_order_is_decided_in_this_method": false}, "notes_on_the_results": {"notes": ["The remaining notes are on the crystal's structure and ground state.", "The magnetic order is undecided, since the lowest states are too close to rank with confidence.", "Spin–orbit coupling takes the ground state's density of states at the Fermi level from 0.73 to 0.90 per eV per atom. So large a change may come from a sharp peak, and is then unreliable."]}, "run_times": {"this_property": ["Our DFT code, r²SCAN single point with Bader charges (12 atoms, 486 k-points, spin-polarised): 5.4 min on 16 vCPUs (Intel Xeon)."]}}